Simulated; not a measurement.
{"formula": "C14H18N6", "space_group": "P-1", "property": "electric field gradients and quadrupole couplings", "method": {"name": "r²SCAN+rVV10", "program": "dft", "known_error": "In our tests on 74 crystals, 83 quadrupole couplings of various elements lay typically 10% from the measured ones, and within 25% four times in five, though small ones can be far off."}, "notes": ["The gradients are for atoms at rest. Vzz is the tensor's principal value of largest size. A coupling is the size of eQVzz/h, for the isotope's tabulated quadrupole moment Q (Stone, IAEA, INDC(NDS)-0833, 2021). A site's number counts its element's sites in the structure's order.", "Our tests had no ²H, and no ¹⁴N in a molecule. Where water or a CH₃, NH₃ or NH₄ group turns, a measured coupling is an average, and can be far smaller.", "The remaining notes are on the crystal's structure and ground state.", "In a crystal of molecules, the gap in r²SCAN+rVV10 was typically 35 to 45% narrower than by G₀W₀ in our tests."], "caution": "Some of these results are doubtful; see the notes after them.", "structure": {"cell": {"a": 6.557, "b": 6.95, "c": 7.467, "alpha": 77.98, "beta": 67.3, "gamma": 78.71}, "sites": [["C", "2i", 0.0133, 0.2187, 0.1879], ["C", "2i", 0.0879, 0.1615, 0.8432], ["C", "2i", 0.1558, 0.878, 0.0884], ["C", "2i", 0.1633, 0.1019, 0.0214], ["C", "2i", 0.2275, 0.8226, 0.7481], ["C", "2i", 0.2404, 0.0444, 0.6782], ["C", "2i", 0.3056, 0.7604, 0.9224], ["H", "2i", 0.0241, 0.3773, 0.1371], ["H", "2i", 0.0706, 0.1783, 0.3119], ["H", "2i", 0.0962, 0.3207, 0.7924], ["H", "2i", 0.1948, 0.0914, 0.5482], ["H", "2i", 0.3002, 0.601, 0.9749], ["H", "2i", 0.3365, 0.1304, 0.9725], ["H", "2i", 0.3368, 0.738, 0.6305], ["H", "2i", 0.411, 0.0758, 0.637], ["H", "2i", 0.4783, 0.7882, 0.8775], ["N", "2i", 0.2397, 0.8256, 0.2556], ["N", "2i", 0.2509, 0.6513, 0.3284], ["N", "2i", 0.2698, 0.4942, 0.4083]], "relaxed_in": "r²SCAN+rVV10", "starting_structure": "a measured one from the Crystallography Open Database"}, "values": {"sites": {"C1": {"Vzz_1e21_V_per_m2": -0.48, "asymmetry": 0.52}, "C2": {"Vzz_1e21_V_per_m2": -0.48, "asymmetry": 0.89}, "C3": {"Vzz_1e21_V_per_m2": 3.89, "asymmetry": 0.06}, "C4": {"Vzz_1e21_V_per_m2": -0.54, "asymmetry": 0.54}, "C5": {"Vzz_1e21_V_per_m2": -0.53, "asymmetry": 0.82}, "C6": {"Vzz_1e21_V_per_m2": -0.56, "asymmetry": 0.68}, "C7": {"Vzz_1e21_V_per_m2": 0.54, "asymmetry": 0.56}, "H1": {"Vzz_1e21_V_per_m2": 2.76, "asymmetry": 0.02, "isotope": "2H", "quadrupole_coupling_size_MHz": 0.191, "highest_NQR_line_MHz": 0.144}, "H2": {"Vzz_1e21_V_per_m2": 2.75, "asymmetry": 0.02, "isotope": "2H", "quadrupole_coupling_size_MHz": 0.19, "highest_NQR_line_MHz": 0.144}, "H3": {"Vzz_1e21_V_per_m2": 2.66, "asymmetry": 0.02, "isotope": "2H", "quadrupole_coupling_size_MHz": 0.184, "highest_NQR_line_MHz": 0.139}, "H4": {"Vzz_1e21_V_per_m2": 2.78, "asymmetry": 0.02, "isotope": "2H", "quadrupole_coupling_size_MHz": 0.192, "highest_NQR_line_MHz": 0.145}, "H5": {"Vzz_1e21_V_per_m2": 2.69, "asymmetry": 0.02, "isotope": "2H", "quadrupole_coupling_size_MHz": 0.186, "highest_NQR_line_MHz": 0.141}, "H6": {"Vzz_1e21_V_per_m2": 2.65, "asymmetry": 0.01, "isotope": "2H", "quadrupole_coupling_size_MHz": 0.183, "highest_NQR_line_MHz": 0.138}, "H7": {"Vzz_1e21_V_per_m2": 2.73, "asymmetry": 0.0, "isotope": "2H", "quadrupole_coupling_size_MHz": 0.189, "highest_NQR_line_MHz": 0.142}, "H8": {"Vzz_1e21_V_per_m2": 2.73, "asymmetry": 0.02, "isotope": "2H", "quadrupole_coupling_size_MHz": 0.189, "highest_NQR_line_MHz": 0.142}, "H9": {"Vzz_1e21_V_per_m2": 2.72, "asymmetry": 0.01, "isotope": "2H", "quadrupole_coupling_size_MHz": 0.188, "highest_NQR_line_MHz": 0.141}, "N1": {"Vzz_1e21_V_per_m2": 9.51, "asymmetry": 0.44, "Vzz_axis": "at 16° to its shortest bond (to N)", "isotope": "14N", "quadrupole_coupling_size_MHz": 4.7, "highest_NQR_line_MHz": 4.04}, "N2": {"Vzz_1e21_V_per_m2": 1.39, "asymmetry": 0.93, "Vzz_axis": "at 61° to its shortest bond (to N)", "isotope": "14N", "quadrupole_coupling_size_MHz": 0.687, "highest_NQR_line_MHz": 0.675}, "N3": {"Vzz_1e21_V_per_m2": 4.58, "asymmetry": 0.59, "Vzz_axis": "at 88° to its shortest bond (to N)", "isotope": "14N", "quadrupole_coupling_size_MHz": 2.26, "highest_NQR_line_MHz": 2.03}}}, "ground_state": {"method": "r²SCAN+rVV10", "program": "dft", "energy_above_hull_meV_per_atom": 236, "magnetic_order": "none"}, "notes_on_the_results": {"notes": ["By Löwdin's projections, N1's p orbital along the axis of Vzz holds 1.01 electrons, and the two across it 1.42 each on average; N2's p orbital along the axis of Vzz holds 1.16 electrons, and the two across it 1.18 each on average; N3's p orbital along the axis of Vzz holds 1.05 electrons, and the two across it 1.26 each on average. These counts move charge from anions to cations, so they compare only between sites with like neighbours, and to about 0.03 electron. In our tests such counts followed large changes of a gradient, but not always those of about 10%.", "Where the asymmetry is near 1, Vzz's sign and axis say little."]}, "run_times": {"this_property": ["r²SCAN+rVV10 single point with electric field gradients (38 atoms, 144 k-points): 7 s on 16 vCPUs (AMD EPYC).", "r²SCAN+rVV10 single point (38 atoms, 144 k-points): 14 s on 16 vCPUs (AMD EPYC).", "Together these used 5.6 vCPU-minutes."]}}